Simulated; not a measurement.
{"material": "amorphous SiO₂/largely crystalline HfO₂ with an oxide layer of 50% In and 50% Zr", "family": "dipole layers between amorphous silica and largely crystalline hafnia", "design": {"dopant": "Zr", "codopant": "In", "share": 50}, "added_cations_1e14_per_cm2": {"In": 3.63, "Zr": 3.63}, "method": "Learned potentials made this structure. NEP89 quenched the two films, and PET-MAD relaxed them, and then, with every mass set to 25 u, melted the middle of the stack at 5000 K, held it at 3200 K for 4.5 ps, cooled it to 1400 K in 9 ps and then to 100 K, and relaxed it. r²SCAN at 500 eV (PAW, Γ point, dipole correction) then relaxed it for up to 12 steps, towards 0.12 eV/Å. Atoms tagged 0 stayed where the potentials put them, and those tagged 2 moved as one body. The undoped stacks' and crystalline oxides' values were calculated beforehand in the DFT code, with the same PAW files. A threshold shift is the vacuum step of a blank, which is the same stack with a layer of HfO₂, less this stack's.", "check_against_measurements": "This method missed its check: for six elements, differences between mean shifts were 0.32 V off, where 0.25 was allowed and predicting no change gives 0.44. That supports a large change's direction, and not its size. The other quantities are unchecked. No measured shift was compared for In. No measured shift was compared for Zr.", "limits": "There is no silicon channel, gate metal or fixed charge, and the layer was put at the interface by hand. The potentials have no explicit long-range electrostatics. PET-MAD's energies favour large dipoles more than r²SCAN's do, so it probably exaggerates differences between layers. The slab's free faces can set its gap. The melt's height is fixed by an assumed volume for each oxide, which the added thickness mostly repeats.", "note": "This is one small glass. Its step scatters from glass to glass by 0.6 to 1.2 V, depending on the layer, so only the mean of many is a prediction. A state's shares are as the DFT code divides it among the atoms, and another division would give other shares.", "zero_of_the_shifts": "The blank only adds HfO₂ to HfO₂, which should shift nothing, yet its vacuum step lies 0.26 ± 0.05 V from that of the stack with no layer, for an unknown cause. So the zero of these shifts is unsure by about that much, and those from the blank were mostly more negative than the measured ones. This layer's mean shift is negative from the blank and positive from the stack with no layer, so the calculation doesn't show which way it moves a threshold.", "threshold_shift_of_all_cells_V": {"mean": -0.121, "standard_error": 0.066, "cells": 128, "mean_from_the_stack_with_no_layer": 0.144}, "r2SCAN": {"vacuum_step_hafnia_less_silica_eV": -2.366, "slab_gap_eV": 3.483, "highest_filled_state_shares": {"O": 0.94, "Si": 0.03, "Hf": 0.0, "In": 0.02, "Zr": 0.01}, "lowest_empty_state_shares": {"O": 0.45, "Si": 0.0, "Hf": 0.5, "In": 0.01, "Zr": 0.04}, "threshold_shift_V": 0.944, "largest_force_left_eV_per_angstrom": 0.099, "dopants": {"In": {"effective_coordination_number": 4.59, "oxygen_bond_angstrom": 2.098, "share_of_its_oxygens_on_Si": 0.56, "share_of_its_oxygens_on_Hf": 0.25}, "Zr": {"effective_coordination_number": 4.91, "oxygen_bond_angstrom": 2.066, "share_of_its_oxygens_on_Si": 0.25, "share_of_its_oxygens_on_Hf": 0.5}}, "Si_O_Si_bridges": 41, "oxygens_on_one_Si": 14, "O_O_bonds": 0}, "structure_from_the_learned_potentials": {"cell_angstrom": [10.5, 10.5, 29.0], "elements": "O O Si O O O O O O Si Si O Si Si Si O O O Si O O O Si O O O Si Si O O Si O O O Si O Si O O Si O O O O O Si O Si O Si Si O O Si Si Si O O O O O Si O O O O Si Si O O O O Hf Hf O Hf O O Hf O Hf O O Hf Hf O Hf O Hf O O O O O O Hf O O O O O Hf O Hf O O Hf Hf O O Hf O O O O O O O O O Hf O O O O Hf O O Hf Hf Hf O O Hf O Hf Hf O O O O O Hf O O O In O Zr Zr In O O O O Zr O In O O O In O O Zr O", "tags": "1000010001111101010001000001111010010001110111011001110010010001001010101112121211112221212222111111221111212121222121221211221211112222222211221111111111111111111111", "positions_angstrom": [[5.676, 4.496, 10.085], [2.27, 1.735, 8.295], [4.449, 5.534, 6.097], [8.019, 7.15, 5.105], [8.524, 3.012, 6.329], [0.112, 5.047, 10.421], [5.318, 6.712, 5.356], [0.569, 9.319, 8.545], [6.514, 10.289, 7.595], [2.861, 0.735, 9.511], [10.454, 2.738, 14.153], [5.849, 8.56, 9.639], [0.432, 5.768, 13.428], [0.482, 1.311, 11.416], [6.81, 8.898, 8.412], [4.038, 9.14, 14.799], [5.598, 1.404, 5.732], [8.336, 9.055, 9.016], [6.651, 0.181, 5.997], [6.735, 7.722, 7.303], [9.37, 0.597, 7.748], [8.223, 8.258, 11.742], [8.494, 4.187, 7.442], [1.124, 5.967, 8.22], [9.398, 8.479, 6.796], [2.342, 7.92, 7.074], [1.857, 1.486, 6.707], [9.746, 3.725, 10.067], [4.222, 1.002, 10.345], [1.767, 6.411, 12.841], [7.519, 2.527, 14.896], [7.057, 4.287, 8.142], [8.853, 2.929, 14.036], [2.818, 5.676, 6.003], [5.484, 4.293, 8.487], [0.439, 6.421, 14.958], [4.62, 2.615, 6.23], [8.17, 0.663, 5.56], [8.886, 5.684, 7.026], [9.046, 6.967, 11.226], [6.96, 1.192, 14.228], [7.928, 6.126, 10.401], [1.88, 10.378, 6.475], [5.506, 2.293, 12.206], [0.277, 2.677, 10.653], [0.894, 6.307, 9.776], [4.791, 5.529, 7.693], [2.998, 6.149, 11.781], [3.423, 0.766, 12.909], [1.972, 9.331, 7.709], [1.638, 6.504, 6.754], [8.278, 3.66, 10.766], [9.616, 6.26, 12.632], [7.092, 4.79, 10.912], [9.27, 1.555, 6.425], [6.573, 7.714, 5.683], [10.315, 7.438, 10.302], [0.367, 1.914, 6.148], [4.869, 4.063, 5.498], [4.187, 7.154, 12.294], [4.868, 2.918, 7.831], [9.285, 6.987, 6.143], [3.149, 9.836, 8.701], [7.937, 2.199, 16.473], [9.59, 3.572, 8.47], [6.321, 9.27, 5.21], [4.733, 0.946, 11.916], [9.541, 9.507, 8.052], [1.747, 0.604, 10.712], [3.066, 2.214, 5.91], [2.364, 6.62, 10.354], [0.346, 6.641, 5.752], [5.151, 3.855, 19.852], [8.478, 9.697, 19.742], [9.993, 0.544, 20.304], [3.041, 0.652, 22.358], [7.798, 7.937, 19.157], [8.291, 9.744, 21.879], [4.575, 9.659, 19.739], [6.539, 7.339, 23.892], [1.975, 5.638, 16.253], [5.052, 8.185, 18.464], [9.799, 5.741, 20.25], [8.391, 4.331, 19.732], [10.04, 5.9, 22.369], [3.037, 4.526, 23.843], [8.294, 3.235, 23.466], [2.634, 8.958, 18.778], [4.792, 8.487, 23.463], [6.0, 6.288, 16.323], [1.292, 7.016, 22.077], [4.789, 1.771, 22.072], [4.791, 7.018, 22.074], [3.038, 9.776, 23.826], [6.538, 5.551, 20.235], [9.876, 1.798, 17.481], [8.185, 5.54, 18.146], [8.614, 9.439, 14.586], [3.286, 7.068, 16.318], [4.994, 5.07, 18.296], [10.039, 7.338, 23.892], [3.041, 5.899, 22.369], [1.24, 1.118, 18.192], [3.155, 2.047, 17.617], [6.801, 2.869, 19.419], [2.925, 3.901, 16.71], [6.54, 5.902, 22.366], [6.503, 1.096, 17.77], [10.044, 2.086, 23.886], [2.978, 0.698, 16.023], [8.291, 8.49, 23.464], [6.254, 10.113, 16.478], [8.296, 4.494, 21.886], [1.295, 1.77, 22.067], [1.286, 9.742, 21.879], [9.662, 3.194, 18.73], [6.543, 9.782, 23.835], [3.043, 0.371, 20.356], [4.796, 9.743, 21.88], [10.045, 4.528, 23.844], [1.248, 10.162, 19.698], [3.041, 2.082, 23.892], [8.508, 0.399, 18.109], [10.325, 8.673, 19.438], [4.786, 4.492, 21.887], [4.79, 3.235, 23.468], [6.363, 7.962, 13.726], [6.541, 4.529, 23.837], [5.084, 4.448, 16.282], [6.388, 6.656, 18.284], [9.75, 6.913, 18.559], [3.552, 2.866, 19.389], [8.289, 7.019, 22.075], [10.043, 0.651, 22.359], [6.541, 2.088, 23.888], [1.291, 8.486, 23.464], [6.541, 0.653, 22.361], [3.043, 7.336, 23.895], [10.04, 9.78, 23.834], [8.292, 1.77, 22.073], [0.265, 2.268, 15.675], [5.183, 2.538, 17.099], [1.293, 3.235, 23.465], [1.291, 4.491, 21.884], [6.378, 3.682, 14.9], [4.04, 5.084, 14.633], [4.96, 4.048, 12.937], [5.682, 10.164, 12.354], [6.477, 9.816, 14.532], [10.3, 8.403, 15.363], [5.978, 8.195, 11.612], [0.888, 6.073, 17.732], [9.278, 7.903, 16.876], [1.489, 9.138, 16.123], [3.363, 4.61, 11.802], [2.406, 10.354, 14.274], [0.722, 9.35, 13.602], [9.331, 9.706, 12.686], [6.594, 5.15, 12.379], [0.611, 4.192, 13.785], [0.638, 1.64, 13.091], [4.698, 7.071, 14.498], [9.644, 0.464, 11.237], [4.439, 0.354, 18.138], [3.415, 9.133, 16.913], [6.478, 0.058, 19.864]]}, "structure_after_r2SCAN": {"cell_angstrom": [10.5, 10.5, 29.0], "elements": "O O Si O O O O O O Si Si O Si Si Si O O O Si O O O Si O O O Si Si O O Si O O O Si O Si O O Si O O O O O Si O Si O Si Si O O Si Si Si O O O O O Si O O O O Si Si O O O O Hf Hf O Hf O O Hf O Hf O O Hf Hf O Hf O Hf O O O O O O Hf O O O O O Hf O Hf O O Hf Hf O O Hf O O O O O O O O O Hf O O O O Hf O O Hf Hf Hf O O Hf O Hf Hf O O O O O Hf O O O In O Zr Zr In O O O O Zr O In O O O In O O Zr O", "tags": "1000010001111101010001000001111010010001110111011001110010010001001010101112121211112221212222111111221111212121222121221211221211112222222211221111111111111111111111", "positions_angstrom": [[5.658, 4.461, 10.087], [2.27, 1.735, 8.295], [4.449, 5.534, 6.097], [8.019, 7.15, 5.105], [8.524, 3.012, 6.329], [0.078, 5.095, 10.41], [5.318, 6.712, 5.356], [0.569, 9.319, 8.545], [6.514, 10.289, 7.595], [2.811, 0.727, 9.507], [10.287, 2.73, 14.109], [5.829, 8.564, 9.626], [0.31, 5.743, 13.35], [0.404, 1.321, 11.374], [6.81, 8.898, 8.412], [3.787, 9.056, 14.699], [5.598, 1.404, 5.732], [8.331, 9.061, 9.014], [6.651, 0.181, 5.997], [6.735, 7.722, 7.303], [9.37, 0.597, 7.748], [8.111, 8.284, 11.707], [8.494, 4.187, 7.442], [1.124, 5.967, 8.22], [9.398, 8.479, 6.796], [2.342, 7.92, 7.074], [1.857, 1.486, 6.707], [9.74, 3.756, 10.063], [4.146, 1.024, 10.355], [1.68, 6.363, 12.82], [7.343, 2.508, 14.799], [7.057, 4.287, 8.142], [8.692, 2.965, 13.988], [2.818, 5.676, 6.003], [5.484, 4.293, 8.487], [0.262, 6.378, 14.879], [4.62, 2.615, 6.23], [8.17, 0.663, 5.56], [8.886, 5.684, 7.026], [8.948, 7.013, 11.17], [6.892, 1.144, 14.114], [7.842, 6.149, 10.358], [1.88, 10.378, 6.475], [5.411, 2.272, 12.237], [0.28, 2.732, 10.683], [0.815, 6.369, 9.742], [4.791, 5.529, 7.693], [2.882, 6.169, 11.712], [3.296, 0.768, 12.889], [1.972, 9.331, 7.709], [1.638, 6.504, 6.754], [8.278, 3.699, 10.78], [9.516, 6.286, 12.561], [7.066, 4.798, 10.904], [9.27, 1.555, 6.425], [6.573, 7.714, 5.683], [10.202, 7.474, 10.232], [0.367, 1.914, 6.148], [4.869, 4.063, 5.498], [4.096, 7.121, 12.247], [4.868, 2.918, 7.831], [9.285, 6.987, 6.143], [3.149, 9.836, 8.701], [7.692, 2.178, 16.391], [9.59, 3.572, 8.47], [6.321, 9.27, 5.21], [4.623, 0.94, 11.923], [9.541, 9.507, 8.052], [1.657, 0.585, 10.679], [3.066, 2.214, 5.91], [2.25, 6.767, 10.345], [0.346, 6.641, 5.752], [4.816, 3.801, 19.708], [8.152, 9.624, 19.625], [9.666, 0.455, 20.188], [2.688, 0.55, 22.241], [7.5, 7.867, 19.005], [7.937, 9.642, 21.762], [4.248, 9.611, 19.626], [6.186, 7.237, 23.775], [1.725, 5.598, 16.195], [4.753, 8.143, 18.348], [9.459, 5.668, 20.138], [8.067, 4.266, 19.612], [9.687, 5.798, 22.252], [2.683, 4.424, 23.726], [7.941, 3.133, 23.348], [2.345, 8.906, 18.662], [4.439, 8.385, 23.346], [5.754, 6.24, 16.215], [0.939, 6.914, 21.96], [4.436, 1.668, 21.955], [4.438, 6.916, 21.957], [2.685, 9.674, 23.709], [6.198, 5.487, 20.119], [9.572, 1.739, 17.399], [7.874, 5.461, 18.026], [8.439, 9.457, 14.509], [3.041, 7.013, 16.248], [4.689, 5.01, 18.151], [9.686, 7.236, 23.775], [2.688, 5.797, 22.252], [0.935, 1.037, 18.076], [2.841, 1.999, 17.473], [6.464, 2.803, 19.302], [2.673, 3.838, 16.555], [6.187, 5.8, 22.249], [6.198, 1.064, 17.679], [9.691, 1.983, 23.769], [2.736, 0.619, 15.926], [7.938, 8.388, 23.347], [5.949, 10.098, 16.372], [7.942, 4.392, 21.769], [0.942, 1.668, 21.95], [0.933, 9.64, 21.762], [9.361, 3.117, 18.661], [6.19, 9.68, 23.718], [2.702, 0.3, 20.246], [4.443, 9.641, 21.763], [9.692, 4.426, 23.726], [0.927, 10.083, 19.567], [2.688, 1.98, 23.775], [8.194, 0.336, 18.005], [10.004, 8.594, 19.314], [4.433, 4.39, 21.77], [4.437, 3.133, 23.35], [6.217, 7.931, 13.703], [6.188, 4.427, 23.72], [4.834, 4.381, 16.138], [6.078, 6.597, 18.168], [9.454, 6.835, 18.428], [3.22, 2.822, 19.248], [7.936, 6.917, 21.958], [9.689, 0.549, 22.242], [6.187, 1.986, 23.771], [0.938, 8.384, 23.346], [6.187, 0.551, 22.243], [2.69, 7.234, 23.778], [9.687, 9.678, 23.717], [7.939, 1.668, 21.955], [0.048, 2.271, 15.645], [4.893, 2.485, 16.978], [0.94, 3.132, 23.348], [0.938, 4.388, 21.767], [6.172, 3.627, 14.804], [3.848, 5.043, 14.493], [4.825, 4.084, 12.78], [5.541, 10.13, 12.334], [6.316, 9.798, 14.451], [10.074, 8.353, 15.234], [5.885, 8.148, 11.582], [0.627, 5.981, 17.679], [9.054, 7.813, 16.736], [1.248, 9.085, 16.002], [3.244, 4.63, 11.616], [2.206, 10.286, 14.155], [0.515, 9.316, 13.48], [9.138, 9.809, 12.606], [6.532, 5.156, 12.362], [0.47, 4.163, 13.71], [0.482, 1.606, 13.078], [4.518, 7.04, 14.436], [9.54, 0.529, 11.14], [4.15, 0.332, 18.057], [3.175, 9.084, 16.805], [6.161, -0.011, 19.785]]}, "run_times": ["melt and quench of 2 cells with the learned potential PET-MAD, 64 runs (166 atoms): 2,356 to 4,833 s each on 4 vCPUs (AMD EPYC, Intel Xeon).", "r²SCAN relaxation, 128 runs (166 atoms): 92 to 1,070 s each on 16 vCPUs (AMD EPYC, Intel Xeon).", "HSE06 single point, 4 runs (166 atoms): 469 to 972 s each on 16 vCPUs (AMD EPYC, Intel Xeon)."]}